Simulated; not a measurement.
{"formula": "Bi5Nb3O15", "space_group": "Pnc2", "property": "electronic permittivity and Born charges", "method": {"name": "HSE06 perturbation theory, with the ions held, on the structure from r²SCAN+rVV10", "program": "dft", "known_error": "In our tests of HSE06 on 19 crystals without moments, the electronic permittivity was typically 2% from the measured one, and at worst 35% too low."}, "notes": ["The indices and the reflectance, at normal incidence, hold well below the gap and above the vibrations, and the polarisability is by Clausius and Mossotti's relation. A single permittivity is a mean over directions, and the single index and the reflectance follow from the mean electronic permittivity. The principal indices are listed lowest first, and the birefringence is their spread.", "Tensors have x along a and y in the plane of a and b, and a Born tensor is that of the atom at its site's listed position, with a row for each direction of the field. An element's sites are numbered in the structure's order.", "The values leave out spin–orbit coupling.", "The remaining notes are on the crystal's structure and ground state.", "The gap in r²SCAN+rVV10 is typically 20 to 30% too narrow, by our tests."], "caution": "Some of these results are doubtful; see the notes after them.", "structure": {"cell": {"a": 21.428, "b": 5.459, "c": 5.53}, "sites": [["Bi", "2a", 0, 0, 0], ["Bi", "4c", 0.257, 0.0097, 0.0581], ["Bi", "4c", 0.3765, 0.5206, 0.0155], ["Nb", "2b", 0.5, 0, 0.0751], ["Nb", "4c", 0.1093, 0.0004, 0.5808], ["O", "2a", 0, 0, 0.6177], ["O", "4c", 0.0904, 0.771, 0.8681], ["O", "4c", 0.0885, 0.2445, 0.853], ["O", "4c", 0.1919, 0.0082, 0.5864], ["O", "4c", 0.3063, 0.7496, 0.3251], ["O", "4c", 0.3084, 0.2444, 0.3134], ["O", "4c", 0.4117, 0.5922, 0.6356], ["O", "4c", 0.4804, 0.2458, 0.3635]], "relaxed_in": "r²SCAN+rVV10", "starting_structure": "a calculated one from the Materials Project"}, "values": {"electronic_permittivity": 5.25, "refractive_index": 2.29, "principal_refractive_indices": [2.247, 2.282, 2.342], "birefringence": 0.095, "reflectance_below_the_gap": 0.154, "electronic_polarisability_Å3_per_formula_unit": 45.3, "electronic_permittivity_tensor": [[5.05, 0, 0], [0, 5.49, 0], [0, 0, 5.21]], "born_charges_e": [{"site": "Bi1", "mean": 4.6, "tensor": [[4.8, 0, 0], [-0.07, 4.89, 0], [0, 0, 4.11]]}, {"site": "Bi2", "mean": 4.26, "tensor": [[3.18, -0.23, 0.14], [-0.04, 4.79, -0.06], [0.04, 0.04, 4.8]]}, {"site": "Bi3", "mean": 4.62, "tensor": [[4.42, 0.56, -0.27], [0.37, 4.78, 0.27], [0.07, 0.34, 4.66]]}, {"site": "Nb1", "mean": 7.2, "tensor": [[6.88, -0.07, 0], [0.07, 8.02, 0], [0, 0, 6.71]]}, {"site": "Nb2", "mean": 6.57, "tensor": [[6.21, 0.07, 0.51], [0.07, 7.04, -0.09], [-0.03, 0.06, 6.46]]}, {"site": "O1", "mean": -2.83, "tensor": [[-2.95, -0.01, 0], [-0.03, -2.65, 0], [0, 0, -2.88]]}, {"site": "O2", "mean": -3.03, "tensor": [[-1.93, 0.75, 0.06], [0.78, -3.91, 1.75], [0.01, 1.73, -3.24]]}, {"site": "O3", "mean": -3.02, "tensor": [[-1.9, -0.66, -0.05], [-0.7, -3.79, -1.72], [-0.07, -1.73, -3.37]]}, {"site": "O4", "mean": -2.36, "tensor": [[-4.2, -0.2, -0.26], [-0.17, -1.44, 0.01], [-0.1, 0.01, -1.42]]}, {"site": "O5", "mean": -2.76, "tensor": [[-2.39, -0.37, -0.07], [-0.44, -2.97, 0.62], [0, 0.49, -2.93]]}, {"site": "O6", "mean": -2.8, "tensor": [[-2.29, 0.19, -0.22], [0.5, -3.1, -0.37], [-0.13, -0.55, -3.02]]}, {"site": "O7", "mean": -2.95, "tensor": [[-3.59, 1.02, 0.86], [1.08, -2.59, 0.4], [0.55, 0.66, -2.68]]}, {"site": "O8", "mean": -3.01, "tensor": [[-1.85, -0.5, -0.13], [-0.63, -3.95, -2.06], [-0.3, -2.05, -3.22]]}]}, "ground_state": {"method": "r²SCAN+rVV10", "program": "dft", "energy_above_hull_meV_per_atom": 14, "magnetic_order": "none"}, "notes_on_the_results": {"notes": ["Light that passes straight through the layers has indices of 2.282 and 2.342, which differ by 0.060.", "The structure's stability wasn't tested in HSE06. In r²SCAN+rVV10 a vibration at Γ is imaginary, at 133i cm⁻¹."]}, "run_times": {"this_property": ["HSE06 single point (46 atoms, 12 k-points): 1.7 min on 16 vCPUs (AMD EPYC).", "HSE06 DFPT permittivity and Born charges with their ground state (46 atoms, 12 k-points): 26 min on 32 vCPUs (AMD EPYC).", "Together these used 14 vCPU-hours."]}}